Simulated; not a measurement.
{"formula": "Ag6TaVS8", "space_group": "P-4m2", "property": "Bader charges", "method": {"name": "r²SCAN+rVV10, with Bader's analysis of the density", "program": "our DFT code", "known_error": "In our tests on over 100 crystals, our DFT code's and VASP's mean charges of an element differed by 0.01 e in the median, and by about 0.3 e at most, in perchlorates, where our DFT code's match a calculation with all the electrons."}, "notes": ["Sites are numbered by element in the order of the structure's list, and are given only where an element's atoms differ by 0.05 e or more.", "A Bader charge is not an oxidation state: in a salt it's usually smaller, and in an alloy it also counts how the atoms share the space.", "Our own script averages the atoms' charges, and gives any maximum of the density on a bond between two like atoms of a non-metal or metalloid to those atoms.", "The values leave out spin–orbit coupling.", "The remaining notes are on the crystal's structure and ground state.", "r²SCAN+rVV10 puts Cu's and Ag's filled d levels too high, so such a compound's gap is typically 0.6 to 1.1 eV too narrow, and can close."], "values": {"mean_charges_e": {"Ag": 0.42, "Ta": 1.95, "V": 1.55, "S": -0.75}, "charges_of_unlike_sites_e": {"Ag1": 0.44, "Ag2": 0.39, "Ag3": 0.42, "S1": -0.72, "S2": -0.78}, "mean_basin_volumes_Å3": {"Ag": 22.7, "Ta": 13.7, "V": 9.7, "S": 30.2}}, "structure": {"cell": {"a": 8.437, "c": 5.973}, "sites": [["Ag", "1a", 0, 0, 0], ["Ag", "1b", 0.5, 0.5, 0], ["Ag", "4i", 0.2479, 0.2479, 0.5], ["Ta", "1c", 0.5, 0.5, 0.5], ["V", "1d", 0, 0, 0.5], ["S", "4j", 0.2159, 0, 0.2827], ["S", "4k", 0.2738, 0.5, 0.2752]], "relaxed_in": "r²SCAN+rVV10", "starting_structure": "a calculated one from the Open Quantum Materials Database"}, "ground_state": {"method": "r²SCAN+rVV10", "program": "our DFT code", "energy_above_hull_meV_per_atom": 46, "magnetic_order": "none"}, "notes_on_the_results": {"notes": ["The basins leave out 6% of the cell, where the density is under 0.001 electrons per bohr³."]}, "run_times": {"this_property": ["Our DFT code, r²SCAN+rVV10 single point with Bader charges (16 atoms, 175 k-points): 22 s on 16 vCPUs (AMD EPYC)."]}}